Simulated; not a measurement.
{"formula": "Tl3As2Br9", "space_group": "Cm", "property": "band gap under pressure", "method": {"name": "r²SCAN+rVV10, from cells of slightly less and more volume with the shape and atoms relaxed, at 0 K", "program": "dft", "known_error": "In our tests of r²SCAN on nine mostly stiff crystals without moments, the gap's dE/d ln V was on average 1.0 eV from the measured one and its dE/dP 7 meV per GPa, though a soft crystal's error per GPa can be many times that."}, "notes": ["The slopes leave out spin–orbit coupling, which can change them.", "The remaining notes are on the crystal's structure and ground state.", "Without spin–orbit coupling, the gap in r²SCAN+rVV10 of a halide of Tl or Pb is typically about 10% too narrow."], "caution": "Some of these results are doubtful; see the notes after them.", "values": {"gap_slope_with_pressure_meV_per_GPa": -205, "gap_slope_with_log_volume_eV": 3.56, "least_direct_gap_slope_with_log_volume_eV": 3.55, "hydrostatic_bulk_modulus_GPa": 17.4}, "structure": {"cell": {"a": 12.826, "b": 7.352, "c": 9.228, "beta": 90.37}, "sites": [["Tl", "2a", 0, 0, 0], ["Tl", "2a", 0.3242, 0, 0.6803], ["Tl", "2a", 0.6759, 0, 0.2916], ["As", "2a", 0.3336, 0, 0.1863], ["As", "2a", 0.6571, 0, 0.7974], ["Br", "2a", 0.164, 0, 0.322], ["Br", "2a", 0.5091, 0, 0.0168], ["Br", "2a", 0.8075, 0, 0.6317], ["Br", "4b", 0.0636, 0.2492, 0.6711], ["Br", "4b", 0.2604, 0.2509, 0.9792], ["Br", "4b", 0.4115, 0.2484, 0.3318]], "relaxed_in": "r²SCAN+rVV10", "starting_structure": "a guess, made by putting other elements into another crystal's structure, and relaxing or resizing it with learned potentials"}, "ground_state": {"method": "r²SCAN+rVV10", "program": "dft", "energy_above_hull_meV_per_atom": 0, "band_gap_eV": 2.05, "band_gap_with_spin_orbit_eV": 2.0, "magnetic_order": "none"}, "notes_on_the_results": {"notes": ["With 2% less and more volume (steps of 0.02 in ln V), and the shape and atoms relaxed, the pressure changes by +0.39 and −0.31 GPa, which is a bulk modulus of 17.4 GPa. Each 1% of volume changes a by 0.35%, b by 0.23% and c by 0.43%, and the angles too.", "The r²SCAN+rVV10 gap changes by −73 meV when squeezed and by +70 meV when stretched, so dE/d ln V is 3.56 eV and dE/dP is −205.2 meV per GPa.", "The least direct gap changes by −72 meV when squeezed and by +70 meV when stretched, so its dE/d ln V is 3.55 eV and its dE/dP is −204.4 meV per GPa.", "Its elastic constants didn't settle whether the structure is mechanically stable, and these results are for it with its symmetry kept.", "The remaining notes are on the crystal's structure and ground state.", "The crystal's relaxation moved far from the starting structure.", "The crystal's strongest bonds, judged by their lengths, formed layers before its relaxation, and now form a three-dimensional network."]}, "run_times": {"this_property": ["r²SCAN+rVV10 relaxation in a fixed cell, 9 runs (14 atoms, 90 k-points): from 20 s (5 steps) to 86 s (7 steps) on 16 vCPUs, summing to 7.3 min.", "r²SCAN+rVV10 single point with band energies, 3 runs (14 atoms, bands at 34 k-points): from 9 s to 13 s (both of those: 18 k-points) on 16 vCPUs (Intel Xeon), summing to 32 s.", "Together these used 2.1 vCPU-hours."]}}